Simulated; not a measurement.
{"formula": "P2TeS6", "space_group": "R3", "property": "spin–orbit splittings at the band edges", "method": {"name": "r²SCAN with spin–orbit coupling", "program": "dft", "known_error": "In our tests on 11 semiconductors with no atom heavier than tellurium, r²SCAN's split-off energies were typically 5% under the measured ones (in Carrier and Wei, arXiv:cond-mat/0403409), while its gaps are usually too narrow, and its spin splittings have had only one test against measurement (Sakano et al., arXiv:1205.3005)."}, "notes": ["The bands, and so the gap, were made self-consistent with spin–orbit coupling, with no atom moved.", "Coordinates of k are in the reciprocal axes of the conventional cell.", "The remaining notes are on the crystal's structure and ground state.", "The gap in r²SCAN+rVV10 is typically 20 to 30% too narrow, by our tests.", "With spin–orbit coupling a gap in r²SCAN+rVV10 is usually too narrow, so it needn't be nearer the real one than the gap without."], "values": {"r²SCAN_gap_without_the_coupling_eV": 1.61, "r²SCAN_gap_with_the_coupling_eV": 1.44, "valence_top_at": "near k = (0.04, 0.06, 1.48)", "conduction_bottom_at": "near k = (0.26, 0.22, 0.29)", "valence_spin_splitting_meV": 7, "conduction_spin_splitting_meV": 280}, "structure": {"cell": {"a": 6.141, "c": 19.541}, "sites": [["P", "3a", 0, 0, 0], ["P", "3a", 0, 0, 0.1136], ["Te", "3a", 0, 0, 0.3896], ["S", "9b", 0, 0.6828, 0.1427], ["S", "9b", -0.0084, 0.3126, 0.9712]], "relaxed_in": "r²SCAN+rVV10", "starting_structure": "a guess, made by putting other elements into another crystal's structure, and relaxing or resizing it with learned potentials"}, "ground_state": {"method": "r²SCAN+rVV10", "program": "dft", "energy_above_hull_meV_per_atom": 0, "magnetic_order": "none"}, "notes_on_the_results": {"notes": ["Without the coupling, neither edge is a threefold level that lies clear of the other bands, so no split-off energy is given.", "Spins at the valence edge: the band's two branches lie 7.2 meV apart. The edge lies 0.108 Å⁻¹ from the zone-boundary point k = (0, 0, 1.5), where time reversal makes them meet, and 7.7 meV higher than the band there. That is more than the splitting, so the edge has been moved by something else, and no linear coefficient describes it.", "Spins at the conduction edge: the band's two branches lie 277 meV apart. The edge is a valley away from the k-points at which time reversal makes them meet, so it has no linear coefficient. Of such points the band comes nearest to the edge at the zone-boundary point k = (0.5, 0, 0.5), 153 meV higher, near which its branches part by 2αk, with α of 0.65 eV Å roughly along [1 −1 0], 0.32 roughly along [1 1 0], and next to nothing at right angles to both."]}, "run_times": {"this_property": ["r²SCAN single point, 2 runs (9 atoms): 8 s (4×4×4 k-mesh) and 14 s (200 k-points) on 4 vCPUs (AMD EPYC).", "r²SCAN single point with band energies, 3 runs (9 atoms, 4×4×4 k-mesh): from 30 s (bands at 30 k-points) to 37 s (bands at 49 k-points) on 4 vCPUs (Intel Xeon), summing to 1.7 min.", "r²SCAN+SOC single point with band energies (9 atoms, 4×4×4 k-mesh, with a search for the band edges over many further k-points): 22 s on 16 vCPUs (AMD EPYC).", "Together these used 14 vCPU-minutes."]}}